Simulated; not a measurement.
{"case": "O in place of N at the interface of Al₀.₂₅Ga₀.₇₅N on GaN(0001)", "method": "The results below are calculated by density functional theory, and not measured. Each follows the name of its functional. The learned potential PET-MAD relaxed 94 starting structures. From its lowest and displacements of the best, r²SCAN in our DFT code (PAW, 500 eV, Gaussian smearing of 0.1 eV) relaxed 21 to 0.02 eV/Å on a shifted 4×4 k-mesh, and gave the listed sites' values on 10×10. The cell keeps the clean superlattice's size. HSE06, also in our DFT code, ran on the whole cell at r²SCAN's structures. Its value is its difference from r²SCAN on 4×4, added to r²SCAN's. Taking that on 3×3 instead moves the energies and shifts that are given by up to 0.01 eV. Band edges are the bulk crystal's in the same functional, placed in the cell by the potential at its atoms. For the lower density, only each region's lowest site, and any undistorted rival of a distorted one, were relaxed again by r²SCAN in a wider cell, with spin where they had it and values on 5×5. The meshes leave a change of under about 0.03 eV between the densities unresolved. A site has spin only where a moment is given. Nothing has spin–orbit coupling.", "check_against_measurements": "Eight partition energies, of B, P and As between Si or Ge and SiGe and of Be and Zn at junctions on GaAs and InP, were compared with values worked out from measured concentrations, after scaling to the measured alloy where that differed. r²SCAN had the preferred side right in all eight and missed them by 0.05 eV (root mean square), and HSE06 by 0.07 eV, against 0.12 eV for guessing no preference. Arsenic was tested only against Ge, and the values on Si are means over two ordered alloys, of which that with 25% Ge gave P no preference. No measurement tested the segregation energies to the interface itself, the shifts, the offsets, any interstitial, any other dopant or host, or any other sort of junction.", "numerical_checks": "In 13 cases at such junctions, r²SCAN single points in VASP came within 0.02 eV of our DFT code's for one segregation energy each and any shift, and a finer k-mesh moved those by up to 0.02 eV. A longer search found no lower site for that energy. In eight more, with Li, Na, Cu, Br, Tl, Pb, Sc and Cd, r²SCAN in VASP came within 0.03 eV.", "limits": "This is one ordered interface at 0 K, with one dopant atom in each cell. It has no steps, dislocations, vacancies, clusters or second phases, which can dominate a real sample, and nothing tests whether so much of the dopant would dissolve.", "interface": "Calculated figures here are r²SCAN's, unless another method is named. The cell is a coherent (0001) superlattice of 23 Å of GaN and 23 Å of Al₀.₂₅Ga₀.₇₅N, in the wurtzite structure, at r²SCAN's lattice constant of GaN (a = 3.183 Å). The Al₀.₂₅Ga₀.₇₅N is stretched by 0.7% in the plane. The Al₀.₂₅Ga₀.₇₅N is an ordered stand-in for the random alloy, in which every N has one Al and three Ga neighbours. The two interfaces have opposite polarisation charges, and the doped one, in the cell's middle, has the Al₀.₂₅Ga₀.₇₅N on the Ga-polar face. In the clean cell no carriers screen those charges, so an electron's energy changes by −0.09 eV/nm upwards through the GaN and by +0.09 through the Al₀.₂₅Ga₀.₇₅N. These fields depend on the layers' thicknesses, and a dopant's carriers can screen them. The atoms and the period were relaxed in r²SCAN from the ideal lattice's sites. No intermixed or stepped interface was tried, and there are no dislocations.", "definitions": "The segregation energy is that of the cell with O on the lowest site found at the interface, less that with it on the lowest found in one side's interior, both in place of N. It is negative where the dopant prefers the interface, which reaches from about 4.4 Å under the boundary to 2.6 Å over it. The boundary is the height at which GaN, below, meets Al₀.₂₅Ga₀.₇₅N. The energies in sites count from that lowest site at the interface. Every cell is neutral and has one dopant, so in an interior too the dopants form a sheet. Its carriers can pass to the other side, 1 to 2 nm away, so that reference isn't a bulk crystal's at a set Fermi level. The shift is the rise that the dopant gives to the bands of Al₀.₂₅Ga₀.₇₅N against those of GaN, from the electrostatic potential at each side's deep atoms, followed along its slope to the boundary. Only one of the cell's two interfaces is doped. An offset is the edge of Al₀.₂₅Ga₀.₇₅N less that of GaN. It wasn't tried in place of Ga or Al or as an interstitial, where it may lie lower.", "warnings": ["Some of these results are doubtful; see the notes after them."], "dopant_density_in_1e14_per_cm2": 2.85, "segregation_energy_eV": {"from the interior of GaN": {"r2SCAN": 0.03, "HSE06": 0.02}, "from the interior of Al₀.₂₅Ga₀.₇₅N": {"r2SCAN": 0.01, "HSE06": 0.01}}, "band_offset_shift_eV": {"r2SCAN": null, "HSE06": null}, "lowest_site_at_the_interface": {"relaxed_in": "r2SCAN", "place": "the fourth atomic layer of GaN", "sort": "in place of N", "height_over_the_boundary_A": -4.2, "neighbours": "4 Ga at 2.01 to 2.04 Å", "replaces_atom": 57}, "partition_energy_eV": {"inside Al₀.₂₅Ga₀.₇₅N less inside GaN": {"r2SCAN": 0.01, "HSE06": 0.01}}, "band_offsets_eV": {"r2SCAN": {"clean": {"valence": -0.21, "conduction": 0.32}}, "HSE06": {"clean": {"valence": -0.21, "conduction": 0.3}}}, "at_a_lower_density_in_r2SCAN": {"dopant_density_in_1e14_per_cm2": 0.95, "segregation_energy_eV": {"from the interior of GaN": 0.05, "from the interior of Al₀.₂₅Ga₀.₇₅N": 0.02}, "band_offset_shift_eV": null, "neighbours_at_the_interface": "4 Ga at 2.02 to 2.05 Å"}, "sites": [{"relaxed_in": "r2SCAN", "place": "the interior of GaN", "sort": "in place of N", "height_over_the_boundary_A": -12.0, "neighbours": "4 Ga at 2.01 to 2.04 Å", "replaces_atom": 33, "counts_as_the_interface": false, "energy_eV": {"r2SCAN": -0.03, "HSE06": -0.02}}, {"relaxed_in": "r2SCAN", "place": "the sixth atomic layer of GaN", "sort": "in place of N", "height_over_the_boundary_A": -6.8, "neighbours": "4 Ga at 2.01 to 2.04 Å", "replaces_atom": 49, "counts_as_the_interface": false, "energy_eV": {"r2SCAN": -0.01}}, {"relaxed_in": "r2SCAN", "place": "the fourth atomic layer of GaN", "sort": "in place of N", "height_over_the_boundary_A": -4.2, "neighbours": "4 Ga at 2.01 to 2.04 Å", "replaces_atom": 57, "counts_as_the_interface": true, "energy_eV": {"r2SCAN": 0.0, "HSE06": 0.0}, "band_offset_shift_eV": {"r2SCAN": null, "HSE06": null}}, {"relaxed_in": "r2SCAN", "place": "the second atomic layer of GaN", "sort": "in place of N", "height_over_the_boundary_A": -1.6, "neighbours": "4 Ga at 2.01 to 2.03 Å", "replaces_atom": 67, "counts_as_the_interface": true, "energy_eV": {"r2SCAN": 0.01, "HSE06": 0.01}, "band_offset_shift_eV": {"r2SCAN": null, "HSE06": null}}, {"relaxed_in": "r2SCAN", "place": "the second atomic layer of GaN", "sort": "in place of N", "height_over_the_boundary_A": -1.6, "neighbours": "4 Ga at 2.00 to 2.04 Å", "replaces_atom": 65, "counts_as_the_interface": true, "energy_eV": {"r2SCAN": 0.03}, "band_offset_shift_eV": {"r2SCAN": null}}, {"relaxed_in": "r2SCAN", "place": "the first atomic layer of Al₀.₂₅Ga₀.₇₅N", "sort": "in place of N", "height_over_the_boundary_A": 0.9, "neighbours": "4 Ga at 2.00 to 2.02 Å", "replaces_atom": 75, "counts_as_the_interface": true, "energy_eV": {"r2SCAN": 0.02}, "band_offset_shift_eV": {"r2SCAN": null}}, {"relaxed_in": "r2SCAN", "place": "the interior of Al₀.₂₅Ga₀.₇₅N", "sort": "in place of N", "height_over_the_boundary_A": 11.1, "neighbours": "1 Al at 1.88 Å and 3 Ga at 2.03 to 2.04 Å", "replaces_atom": 107, "counts_as_the_interface": false, "energy_eV": {"r2SCAN": -0.01, "HSE06": -0.01}}, {"relaxed_in": "r2SCAN", "place": "the interior of Al₀.₂₅Ga₀.₇₅N", "sort": "in place of N", "height_over_the_boundary_A": 11.2, "neighbours": "1 Al at 1.87 Å and 3 Ga at 2.05 to 2.06 Å", "replaces_atom": 105, "counts_as_the_interface": false, "energy_eV": {"r2SCAN": 0.05}}], "change_in_an_electrons_potential_energy": {"about": "In r²SCAN, with the dopant on that lowest site: the median over the other atoms in slices of 4 Å, against the deep atoms of GaN.", "height_over_the_boundary_A": [-22, -18, -14, -10, -6, -2, 2, 6, 10, 14, 18, 22], "eV": [0.25, 0.2, 0.12, -0.05, -0.32, -0.33, -0.1, 0.08, 0.17, 0.22, 0.25, 0.25]}, "why_null": ["For r²SCAN's shift, HSE06's shift, the lower density's shift and a shift in sites: the doped cell has a partly filled band or bent bands, so that the shift depends on where it's read."], "structures": {"about": "Cartesian positions in Å, both relaxed in r²SCAN. The doped one has the lowest site at the interface, and began from PET-MAD's relaxed structure. Atoms count from 1.", "cell": [[6.3656, 0.0, 0.0], [-3.1828, 5.5127, 0.0], [0.0, 0.0, 46.383]], "boundary_z": 23.05, "clean": ["N -0.001 1.840 0.713", "N -1.591 4.593 0.712", "N 3.182 1.838 0.668", "N 1.589 4.593 0.713", "Ga 1.595 0.922 1.338", "Ga 4.768 0.922 1.338", "Ga -0.001 3.675 1.350", "Ga 3.181 3.670 1.338", "N 1.592 0.920 3.293", "N 4.771 0.920 3.293", "N -0.001 3.675 3.301", "N 3.181 3.673 3.293", "Ga -0.001 1.837 3.931", "Ga -1.594 4.595 3.931", "Ga 3.181 1.838 3.934", "Ga 1.591 4.595 3.931", "N -0.001 1.837 5.886", "N -1.593 4.594 5.886", "N 3.181 1.838 5.888", "N 1.591 4.594 5.886", "Ga 1.590 0.919 6.523", "Ga 4.773 0.919 6.524", "Ga -0.001 3.675 6.521", "Ga 3.181 3.676 6.523", "N 1.590 0.919 8.478", "N 4.773 0.919 8.478", "N -0.002 3.675 8.477", "N 3.181 3.675 8.478", "Ga -0.001 1.838 9.114", "Ga -1.593 4.594 9.114", "Ga 3.181 1.838 9.114", "Ga 1.590 4.594 9.114", "N -0.001 1.838 11.069", "N -1.593 4.594 11.069", "N 3.182 1.838 11.069", "N 1.590 4.594 11.069", "Ga 1.590 0.919 11.705", "Ga 4.773 0.919 11.706", "Ga -0.002 3.675 11.706", "Ga 3.181 3.675 11.705", "N 1.590 0.919 13.660", "N 4.773 0.919 13.660", "N -0.001 3.676 13.660", "N 3.181 3.676 13.660", "Ga -0.001 1.838 14.297", "Ga -1.593 4.594 14.297", "Ga 3.182 1.838 14.297", "Ga 1.590 4.594 14.297", "N -0.001 1.838 16.252", "N -1.592 4.594 16.251", "N 3.181 1.838 16.251", "N 1.590 4.594 16.252", "Ga 1.590 0.919 16.888", "Ga 4.773 0.919 16.888", "Ga -0.001 3.676 16.890", "Ga 3.181 3.676 16.888", "N 1.590 0.919 18.842", "N 4.773 0.919 18.842", "N -0.001 3.676 18.845", "N 3.181 3.676 18.842", "Ga -0.001 1.837 19.480", "Ga -1.594 4.595 19.480", "Ga 3.181 1.838 19.478", "Ga 1.591 4.595 19.480", "N -0.001 1.835 21.436", "N -1.595 4.596 21.436", "N 3.181 1.838 21.430", "N 1.593 4.596 21.436", "Ga 1.592 0.920 22.075", "Ga 4.771 0.920 22.074", "Ga -0.001 3.675 22.064", "Ga 3.182 3.674 22.075", "N 1.621 0.937 24.034", "N 4.742 0.937 24.034", "N -0.001 3.675 24.010", "N 3.182 3.640 24.034", "Ga -0.001 1.838 24.651", "Ga -1.592 4.594 24.651", "Al 3.182 1.838 24.638", "Ga 1.590 4.594 24.651", "N 0.000 1.873 26.607", "N -1.561 4.576 26.607", "N 3.182 1.838 26.532", "N 1.560 4.576 26.607", "Ga 1.597 0.923 27.211", "Ga 4.767 0.923 27.212", "Al 0.000 3.675 27.207", "Ga 3.182 3.668 27.211", "N 1.624 0.938 29.168", "N 4.741 0.938 29.168", "N 0.000 3.675 29.098", "N 3.182 3.637 29.168", "Ga 0.000 1.844 29.773", "Ga -1.586 4.591 29.772", "Al 3.183 1.838 29.773", "Ga 1.586 4.591 29.773", "N 0.000 1.875 31.730", "N -1.559 4.575 31.729", "N 3.183 1.838 31.663", "N 1.559 4.575 31.730", "Ga 1.597 0.922 32.336", "Ga 4.769 0.922 32.336", "Al 0.000 3.675 32.334", "Ga 3.183 3.669 32.336", "N 1.624 0.938 34.292", "N 4.742 0.938 34.292", "N 0.000 3.675 34.224", "N 3.183 3.638 34.292", "Ga 0.000 1.844 34.898", "Ga -1.586 4.591 34.898", "Al 3.183 1.838 34.897", "Ga 1.586 4.591 34.898", "N 0.000 1.876 36.855", "N -1.559 4.575 36.855", "N 3.183 1.838 36.787", "N 1.559 4.575 36.855", "Ga 1.596 0.922 37.460", "Ga 4.769 0.922 37.460", "Al 0.000 3.675 37.459", "Ga 3.182 3.669 37.460", "N 1.623 0.938 39.417", "N 4.742 0.938 39.417", "N 0.000 3.676 39.350", "N 3.182 3.638 39.417", "Ga 0.000 1.844 40.023", "Ga -1.586 4.591 40.023", "Al 3.182 1.838 40.020", "Ga 1.586 4.591 40.023", "N -0.001 1.876 41.980", "N -1.559 4.575 41.980", "N 3.182 1.838 41.909", "N 1.558 4.575 41.980", "Ga 1.597 0.923 42.584", "Ga 4.767 0.923 42.584", "Al -0.001 3.675 42.585", "Ga 3.182 3.668 42.584", "N 1.625 0.939 44.540", "N 4.738 0.939 44.540", "N -0.001 3.675 44.478", "N 3.182 3.635 44.540", "Ga -0.001 1.842 45.144", "Ga -1.589 4.592 45.143", "Al 3.182 1.838 45.152", "Ga 1.587 4.592 45.144"], "doped": ["N 0.003 1.839 0.709", "N -1.587 4.593 0.709", "N 3.185 1.837 0.664", "N 1.592 4.593 0.709", "Ga 1.599 0.922 1.332", "Ga 4.772 0.922 1.332", "Ga 0.003 3.675 1.344", "Ga 3.185 3.669 1.332", "N 1.596 0.920 3.287", "N 4.775 0.920 3.287", "N 0.002 3.675 3.295", "N 3.185 3.673 3.287", "Ga 0.002 1.836 3.920", "Ga -1.590 4.594 3.920", "Ga 3.185 1.837 3.924", "Ga 1.595 4.594 3.920", "N 0.003 1.837 5.877", "N -1.589 4.594 5.877", "N 3.185 1.837 5.879", "N 1.595 4.594 5.877", "Ga 1.594 0.919 6.508", "Ga 4.777 0.919 6.508", "Ga 0.002 3.675 6.506", "Ga 3.185 3.675 6.508", "N 1.593 0.919 8.467", "N 4.776 0.919 8.467", "N 0.002 3.675 8.466", "N 3.185 3.675 8.467", "Ga 0.002 1.838 9.093", "Ga -1.589 4.594 9.094", "Ga 3.185 1.838 9.094", "Ga 1.593 4.594 9.092", "N 0.003 1.838 11.057", "N -1.589 4.595 11.057", "N 3.185 1.838 11.057", "N 1.594 4.594 11.054", "Ga 1.593 0.919 11.681", "Ga 4.776 0.918 11.677", "Ga 0.003 3.676 11.677", "Ga 3.184 3.676 11.677", "N 1.593 0.920 13.654", "N 4.776 0.918 13.645", "N 0.003 3.677 13.645", "N 3.183 3.677 13.645", "Ga -0.004 1.841 14.261", "Ga -1.590 4.589 14.261", "Ga 3.189 1.842 14.261", "Ga 1.593 4.595 14.268", "N -0.003 1.842 16.243", "N -1.589 4.590 16.242", "N 3.189 1.841 16.242", "N 1.593 4.595 16.238", "Ga 1.593 0.920 16.780", "Ga 4.776 0.914 16.866", "Ga 0.006 3.679 16.868", "Ga 3.179 3.679 16.866", "O 1.593 0.920 18.816", "N 4.776 0.914 18.831", "N 0.007 3.679 18.835", "N 3.179 3.680 18.831", "Ga -0.040 1.861 19.503", "Ga -1.591 4.549 19.503", "Ga 3.226 1.863 19.500", "Ga 1.594 4.596 19.500", "N 0.002 1.836 21.436", "N -1.593 4.599 21.436", "N 3.181 1.838 21.430", "N 1.594 4.597 21.445", "Ga 1.593 0.921 22.095", "Ga 4.773 0.917 22.103", "Ga 0.004 3.679 22.091", "Ga 3.180 3.677 22.103", "N 1.624 0.938 24.041", "N 4.744 0.938 24.049", "N 0.001 3.677 24.025", "N 3.183 3.640 24.049", "Ga 0.001 1.839 24.676", "Ga -1.590 4.595 24.676", "Al 3.183 1.838 24.662", "Ga 1.591 4.595 24.679", "N 0.001 1.874 26.622", "N -1.559 4.577 26.622", "N 3.183 1.838 26.547", "N 1.561 4.577 26.625", "Ga 1.599 0.924 27.236", "Ga 4.768 0.924 27.236", "Al 0.001 3.676 27.231", "Ga 3.184 3.668 27.236", "N 1.626 0.939 29.185", "N 4.742 0.939 29.184", "N 0.001 3.676 29.115", "N 3.184 3.637 29.185", "Ga 0.001 1.845 29.794", "Ga -1.584 4.591 29.794", "Al 3.184 1.838 29.794", "Ga 1.587 4.591 29.794", "N 0.002 1.876 31.745", "N -1.557 4.575 31.745", "N 3.184 1.838 31.678", "N 1.561 4.575 31.745", "Ga 1.599 0.922 32.354", "Ga 4.770 0.922 32.354", "Al 0.002 3.675 32.352", "Ga 3.185 3.669 32.354", "N 1.626 0.938 34.305", "N 4.744 0.938 34.305", "N 0.002 3.675 34.237", "N 3.185 3.638 34.305", "Ga 0.002 1.844 34.912", "Ga -1.584 4.591 34.912", "Al 3.185 1.838 34.911", "Ga 1.588 4.591 34.912", "N 0.002 1.875 36.865", "N -1.556 4.575 36.865", "N 3.185 1.838 36.797", "N 1.561 4.575 36.865", "Ga 1.599 0.922 37.471", "Ga 4.771 0.922 37.471", "Al 0.002 3.675 37.470", "Ga 3.185 3.669 37.471", "N 1.626 0.937 39.424", "N 4.744 0.937 39.424", "N 0.002 3.675 39.356", "N 3.185 3.638 39.424", "Ga 0.002 1.844 40.030", "Ga -1.583 4.591 40.030", "Al 3.185 1.837 40.026", "Ga 1.588 4.591 40.030", "N 0.002 1.875 41.983", "N -1.556 4.575 41.983", "N 3.185 1.837 41.913", "N 1.561 4.575 41.983", "Ga 1.601 0.922 42.587", "Ga 4.770 0.923 42.587", "Al 0.003 3.675 42.588", "Ga 3.185 3.667 42.587", "N 1.629 0.939 44.540", "N 4.742 0.939 44.540", "N 0.003 3.675 44.477", "N 3.185 3.635 44.540", "Ga 0.003 1.842 45.142", "Ga -1.585 4.592 45.142", "Al 3.185 1.837 45.151", "Ga 1.590 4.592 45.142"]}, "notes_on_the_results": {"warnings": ["The cell's built-in field acts on any carriers that the dopant frees, so its values depend on the layers' thickness."]}, "run_times": ["r²SCAN relaxation in our DFT code, 22 runs (144 atoms): 77 to 759 s each on 16 vCPUs (AMD EPYC, Intel Xeon).", "search of the dopant's sites with the learned potential PET-MAD (144 atoms): 159 s on 16 vCPUs (AMD EPYC).", "r²SCAN single point in our DFT code, 27 runs (144 atoms): 40 to 1,089 s each on 16 vCPUs (AMD EPYC, Intel Xeon).", "run in our DFT code that needed a larger machine (144 atoms): 211 s on 16 vCPUs (AMD EPYC).", "HSE06 single point in our DFT code (144 atoms): 93 s on 60 vCPUs (AMD EPYC).", "HSE06 single point in our DFT code, 8 runs (144 atoms): 93 to 161 s each on 32 vCPUs (AMD EPYC).", "HSE06 single point in our DFT code (144 atoms): 199 s on 16 vCPUs (AMD EPYC).", "r²SCAN relaxation in our DFT code, 4 runs (432 atoms): 251 to 680 s each on 32 vCPUs (AMD EPYC).", "r²SCAN single point in our DFT code, 4 runs (432 atoms): 519 to 1,169 s each on 60 vCPUs (AMD EPYC, Intel Xeon).", "r²SCAN band edges of a bulk crystal in our DFT code, 4 runs (4 to 16 atoms): 6 to 23 s each on 16 vCPUs (AMD EPYC).", "HSE06 band edges of a bulk crystal in our DFT code, 2 runs (4 to 16 atoms): 10 to 40 s each on 16 vCPUs (AMD EPYC)."]}